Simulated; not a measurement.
{"guest": "Hf", "face": "TiSi(210)", "about": "Hf in place of Si, from the face inwards. That bears on whether it gathers at the face of a growing film of TiSi, or is buried in it. The face was cut from the crystal with a = 6.52, b = 3.63, c = 4.99 Å, with Si and Ti outermost.", "method": "Plane-wave PAW DFT in VASP 6.6.1, with its usual datasets at 450 eV. rev-vdW-DF2 made the structures, from the proposals of the learned potential PET-MAD. RPBE, BEEF-vdW and r²SCAN+rVV10 are single points on those, with all lengths scaled to each one's own lattice. The face is an ideal one, in a small cell with no other defect, and energies are electronic unless they say otherwise. The slab is Ti40Si40, 10.6 Å thick with its lowest 24 atoms held, in a cell of 0.97 nm² by 24 Å. Its k-mesh is 2×2 shifted for structures and 3×4 shifted for energies, which are extrapolated from a Gaussian smearing of 0.2 eV, and have a dipole correction. The slab's runs have no spin, and each state was tested for a magnet from one start in rev-vdW-DF2. Against rev-vdW-DF2's, lengths are +1.0% in RPBE, +0.1% in BEEF-vdW, -0.2% in r²SCAN+rVV10. The guest is counted from solid Hf, and the atom that it replaces from solid Si, which needn't be in equilibrium with this compound.", "search": "One Si atom was replaced in each of 4 of its planes. At each site, PET-MAD relaxed 32 starts up to 1.5 Å off the site, and DFT the lowest one or two that stayed within 2.4 Å of it and left the other atoms on theirs. Any structure in which whole planes of the film had slid was set aside, even if lower, since these values are for the unfaulted film. The guest may be lower between the atoms, on top of the face, or where a neighbour has filled the site, none of which is sought here, and nor is any barrier.", "known_errors": ["Our check against measurements, mostly quoted ones, had only lone atoms in pure metals, with no halogen and only two on a lattice site. It added the interstitials' zero-point energies. For the deepest H's energy against the enthalpy of solution in the bulk, in 14 cases (H), rev-vdW-DF2 was off by a mean 0.11 eV (24% of their mean size), and by 21% in the changes between them, which met our mark. The first figure is 42% in RPBE, 52% in BEEF-vdW and 23% in r²SCAN+rVV10. For the face's state against the deepest, beside the enthalpy of segregation, in 15 cases (C, S, Si and H), rev-vdW-DF2 was off by a mean 0.29 eV (23% of their mean size), and by 56% in the changes between them, which missed our mark. The first figure is 25% in RPBE, 25% in BEEF-vdW and 30% in r²SCAN+rVV10. Those on a lattice site were off by 0.70 eV (50%) and 0.75 eV (79%), against measurements that we had marked beforehand as weak.", "In random samples, the differences between a case's states and tops moved by a mean 0.01 eV (1% of their mean size) and at most 0.10 eV, in 174 cases, with two more k-points each way in rev-vdW-DF2. Lone atoms' formation energies then moved by a mean 0.01 eV (1% of their mean size) and at most 0.14 eV, in 171 cases. The Bader charges' grid wasn't tested.", "Our DFT code, a second code with its own datasets, differed on the energies between states and tops by a mean 0.02 eV (1% of their mean size) and at most 0.14 eV, in 122 cases, and in r²SCAN+rVV10 by a mean 0.02 eV (1% of their mean size) and at most 0.15 eV, in 122 cases. It didn't repeat the formation energies.", "On lattice sites, a larger slab moved those differences in rev-vdW-DF2 by a mean 0.11 eV (13% of their mean size) and at most 0.53 eV, in 18 cases, and the formation energies by a mean 0.09 eV (5% of their mean size) and at most 0.59 eV, in 20 cases.", "Between the atoms, a larger slab moved those differences in rev-vdW-DF2 by a mean 0.08 eV (4% of their mean size) and at most 0.37 eV, in 9 cases, and the formation energies by a mean 0.05 eV (4% of their mean size) and at most 0.20 eV, in 9 cases.", "With three times the starts, on the same potential, 1 of 119 states and 1 of 15 tops were new or over 0.05 eV lower."], "sites": [{"site_under_the_outermost_atoms_Å": 0.0, "the_guest_lies": "in the site", "formation_energy_eV": {"rev-vdW-DF2": 2.62, "RPBE": 2.66, "BEEF-vdW": 2.66, "r²SCAN+rVV10": 2.97, "range": "0.35 eV, 13% of their mean size", "signs": "agree"}, "energy_over_that_at_5.0_Å_eV": {"rev-vdW-DF2": -0.77, "RPBE": -0.78, "BEEF-vdW": -0.83, "r²SCAN+rVV10": -0.73, "range": "0.10 eV, 13% of their mean size", "signs": "agree"}, "in_rev-vdW-DF2": {"move_off_the_site_Å": 0.6, "height_over_the_clean_face's_outermost_atoms_Å": 0.6, "nearest_neighbours_Å": {"Si": [2.6], "Ti": [2.74, 2.77, 2.87, 3.0, 3.08]}, "bader_charge_e": -0.11, "largest_move_of_a_film_atom_Å": 0.19, "it_and_its_neighbours_Å": "Hf 0.00 0.00 0.60; Si 0.91 2.02 -0.76; Ti -2.30 -1.04 -0.46; Ti 2.56 0.02 -0.46; Ti 0.59 -2.41 -0.85; Ti -1.68 2.02 -0.84; Ti 0.05 0.10 -2.48"}}, {"site_under_the_outermost_atoms_Å": 0.7, "the_guest_lies": "in the site", "formation_energy_eV": {"rev-vdW-DF2": 2.75, "RPBE": 2.82, "BEEF-vdW": 2.88, "r²SCAN+rVV10": 3.08, "range": "0.33 eV, 11% of their mean size", "signs": "agree"}, "energy_over_that_at_5.0_Å_eV": {"rev-vdW-DF2": -0.64, "RPBE": -0.62, "BEEF-vdW": -0.62, "r²SCAN+rVV10": -0.61, "range": "0.03 eV, 5% of their mean size", "signs": "agree"}, "in_rev-vdW-DF2": {"move_off_the_site_Å": 0.55, "height_over_the_clean_face's_outermost_atoms_Å": -0.13, "nearest_neighbours_Å": {"Si": [2.55, 2.78], "Ti": [2.6, 2.61, 2.71, 2.74, 3.23, 3.33]}, "bader_charge_e": 0.08, "largest_move_of_a_film_atom_Å": 0.19, "it_and_its_neighbours_Å": "Hf 0.00 0.00 -0.13; Si -2.50 0.45 0.02; Ti 1.59 -2.03 -0.48; Ti -0.78 2.48 -0.41; Ti 2.30 1.21 -0.89; Ti -1.60 -2.12 -0.82; Si 0.14 1.47 -2.48; Ti 0.78 -0.98 -3.10; Ti -2.16 0.37 -2.64"}}, {"site_under_the_outermost_atoms_Å": 3.4, "the_guest_lies": "in the site", "formation_energy_eV": {"rev-vdW-DF2": 3.6, "RPBE": 3.65, "BEEF-vdW": 3.71, "r²SCAN+rVV10": 3.95, "range": "0.35 eV, 9% of their mean size", "signs": "agree"}, "energy_over_that_at_5.0_Å_eV": {"rev-vdW-DF2": 0.21, "RPBE": 0.21, "BEEF-vdW": 0.22, "r²SCAN+rVV10": 0.25, "range": "0.04 eV, 18% of their mean size", "signs": "agree"}, "in_rev-vdW-DF2": {"move_off_the_site_Å": 0.37, "height_over_the_clean_face's_outermost_atoms_Å": -3.11, "nearest_neighbours_Å": {"Ti": [2.59, 2.67, 2.68, 2.73, 2.75, 2.88, 3.1], "Si": [2.6, 2.64, 3.08]}, "bader_charge_e": 0.22, "largest_move_of_a_film_atom_Å": 0.41, "it_and_its_neighbours_Å": "Hf 0.00 0.00 -3.11; Ti -0.74 2.41 -2.51; Si -0.97 -2.32 -2.47; Si 1.52 -1.14 -4.93; Ti -0.20 -0.54 -0.50; Ti 2.56 0.79 -3.24; Ti -0.12 0.89 -5.69; Ti -2.72 -0.40 -3.06; Ti 1.62 -2.34 -2.64; Si 1.32 1.58 -0.81; Ti -0.77 -2.27 -5.08"}}, {"site_under_the_outermost_atoms_Å": 5.0, "the_guest_lies": "in the site", "formation_energy_eV": {"rev-vdW-DF2": 3.39, "RPBE": 3.44, "BEEF-vdW": 3.5, "r²SCAN+rVV10": 3.7, "range": "0.31 eV, 9% of their mean size", "signs": "agree"}, "in_rev-vdW-DF2": {"move_off_the_site_Å": 0.58, "height_over_the_clean_face's_outermost_atoms_Å": -4.66, "nearest_neighbours_Å": {"Ti": [2.59, 2.6, 2.62, 2.82, 2.85, 2.91, 3.25], "Si": [2.64, 2.67, 2.84]}, "bader_charge_e": 0.33, "largest_move_of_a_film_atom_Å": 0.49, "it_and_its_neighbours_Å": "Hf 0.00 0.00 -4.66; Ti 1.88 1.69 -5.25; Ti -1.76 1.57 -5.75; Ti -0.90 0.21 -2.21; Si -0.09 -2.26 -3.30; Si 2.25 -0.97 -5.73; Ti -2.16 -1.77 -5.08; Si 1.46 1.36 -2.64; Ti 2.15 -1.04 -3.11; Ti 0.27 -0.52 -7.51; Ti 0.75 -3.02 -5.58"}}], "run_times": ["rev-vdW-DF2 single points on a crystal at several volumes in VASP, 3 runs (2 to 8 atoms): 280 to 549 s each on 16 vCPUs (AMD EPYC, Intel Xeon).", "RPBE single points on a crystal at several volumes in VASP, 3 runs (2 to 8 atoms): 23 to 211 s each on 16 vCPUs (AMD EPYC, Intel Xeon).", "BEEF-vdW single points on a crystal at several volumes in VASP, 3 runs (2 to 8 atoms): 395 to 566 s each on 16 vCPUs (AMD EPYC, Intel Xeon).", "r²SCAN+rVV10 single points on a crystal at several volumes in VASP, 3 runs (2 to 8 atoms): 334 to 863 s each on 16 vCPUs (AMD EPYC, Intel Xeon).", "a search with the learned potential PET-MAD, 5 runs (80 atoms): 59 to 83 s each on 16 vCPUs (AMD EPYC).", "rev-vdW-DF2 relaxation of a slab in VASP, with the learned potential PET-MAD choosing the steps, 7 runs (80 atoms): 752 to 1,696 s each on 16 vCPUs (AMD EPYC, Intel Xeon).", "rev-vdW-DF2 single point on a slab in VASP, with Bader's charges by critic2, 6 runs (80 atoms): 813 to 4,116 s each on 16 vCPUs (AMD EPYC, Intel Xeon).", "RPBE, BEEF-vdW and r²SCAN+rVV10 single points on a slab in VASP, 5 runs (80 atoms): 5,044 to 6,242 s each on 16 vCPUs (AMD EPYC, Intel Xeon).", "rev-vdW-DF2 test for spin in VASP, 5 runs (80 atoms): 1,394 to 2,810 s each on 16 vCPUs (AMD EPYC)."]}